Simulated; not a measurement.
{"what": "The least recoil energy that knocks GeCl off a surface, as in sputtering and in the ion step of plasma atomic layer etching", "surface": "Si₀.₅Ge₀.₅(100)-(2×1), with one Cl on each dimer atom", "kick": "It's given to the group GeCl, led by its Ge, along the outward normal. All its atoms get the same velocity, whereas a real collision usually hits one. Of a recoil of the Ge alone, only 67% would be the motion of the group as a whole, so its threshold could be quite different.", "series": "Other records change the material, its ending, the modifier, its coverage, the kicked atoms or the angle.", "method": "Born–Oppenheimer molecular dynamics in plane-wave PAW DFT, with r²SCAN in VASP, a cutoff of 400 eV and no dipole correction. It has a shifted 2×2 mesh, Gaussian smearing of 0.08 eV, whose free energy it follows, and the PAW files Cl, Ge, H and Si.", "search": "The kicked atoms are given one common velocity, and the rest start still, at 0 K. Velocity Verlet moves them on VASP's forces, with no thermostat and a time step that keeps each move under about 0.1 Å. As bonds stretch, the electrons are solved again from spin-polarised starts, and a lower state is taken. A trial near the threshold then goes back to about where that state became the lower. The energy that it still gains is added to the outward motion of the kicked atoms and their ligands. A trial ends once the leading atom has turned back, or has come clear, with whatever it carries, by 2.5 Å more than the covalent radii's sum and at least 4 Å, or by 0.8 Å less once it's over the whole slab and pulled by under 0.2 eV/Å. One that does neither in 1.6 ps or 700 steps, or that nears the slab's next image, counts as not leaving. One that is clear counts as leaving if it has energy to spare. That is its kinetic energy along the normal, less the binding that remains and the numerical drift of the total energy, of which a hot molecule, or one with atoms that weren't kicked, is charged only its rise's share. The binding comes from the slab and the fragment calculated apart, each neutral and as it stands. Kicks are tried until one that takes it off and one that doesn't lie within 6%. That assumes that a stronger kick never does less, which can fail where the atom runs into others or can take them with it. Where that seemed likely, a weaker kick was tried too.", "limits": "This is one site and one direction, and counts only the first flight. What leaves is taken to be neutral, and the electrons stay in their lowest state that was found. Their total spin is free to change, which a real flight may be too quick for, and would then cost more. There are no vibrations, which would spread the threshold, and no spin–orbit coupling, which would lower it for a heavy open-shell atom. It isn't the ion energy at which sputtering begins, since an ion passes on only part of its energy, and that has to be turned outwards.", "check_against_measurements": "Three thresholds in r²SCAN were checked against electron-beam damage. A threshold's largest part is the energy to free an atom, which was checked by 24 elements' cohesive energies, without zero-point or spin–orbit terms. In r²SCAN those are a mean of 0.36 eV (6%) off, and the differences between elements 0.51 eV (25%), of which 94% have the right sign. The three thresholds meet the marks that were set beforehand, and those differences miss theirs, of 20%. Neither check has a surface of this sort, so it's unchecked.", "slab": "Cl₈Ge₂₈H₁₆Si₂₈, over 122 Å². The slab was cut from the bulk crystal, with 7 atomic layers and an H-capped back. The lowest 2 layers and their H are held. The alloy is one random arrangement, with each layer half Ge and every dimer Si–Ge, whereas Ge gathers at a real face. Its lattice is r²SCAN+rVV10's, from our DFT code. Its free atoms were relaxed in r²SCAN in VASP, to a largest force of 0.04 eV/Å.", "threshold_in_r²SCAN": {"eV": 6.81, "between_eV": [6.645, 7.011], "found": "where the spare energy vanishes, by interpolation", "the_Ge_leaves_just_above_it_as": "GeCl", "ratio_to_the_frozen_removal_energy": 1.34}, "the_kicked_atoms": {"about": "In r²SCAN, before the kick. Bonds are judged by distance, up to 1.25 times the covalent radii's sum, but none is counted between a compound's cations, and only one for an H on a non-metal. Bader's charges scatter by about 0.1 e between like atoms, and divide a bond between the host's own atoms unreliably.", "kicked_mass_Da": 108.1, "depth_of_the_Ge_under_the_highest_atom_Å": 2.05, "bonds_to_the_rest_Å": {"Ge–Ge": [2.44, 2.45], "Ge–Si": [2.47]}, "bonds_within_the_group_Å": {"Ge–Cl": [2.17]}, "Bader_charges_e": {"the_kicked_Ge": 0.4, "the_whole_group": -0.11, "mean_of_the_atoms_that_hold_it": {"Ge": -0.2, "Si": 0.89}}, "the_slab's_gap_on_these_k_points_eV": 1.51}, "frozen_removal_energy": {"about": "The energy to take the kicked atoms far away with every atom frozen, theirs and the slab's, as single points on the r²SCAN structure. The slab and the free atoms are each neutral, and each the lowest that a few starting spins led to. The other methods start from r²SCAN's electronic states, and only rVV10 has long-range dispersion. Nothing relaxes, so it's more than a desorption energy.", "eV": {"r²SCAN": 5.07, "r²SCAN+rVV10": 5.34, "PBEsol": 5.0, "RPBE": 4.05, "HSE06": 5.11}, "the_methods": "agree that it costs energy", "spread_eV": 1.29, "spread_%_of_r²SCAN's": 25.5, "moments_in_r²SCAN_μB": {"free GeCl": 1, "the slab that is left": 1.0}}, "trials_in_r²SCAN": [{"kick_eV": 6.645, "outcome": "GeCl comes clear, but would fall back", "after_fs": 286, "steps_calculated": 78, "highest_rise_of_the_group's_centre_Å": 4.02, "kinetic_energy_along_the_normal_eV": 0.13, "binding_that_remains_eV": 0.28, "spare_eV": -0.18, "gained_by_changes_of_spin_state_eV": 0.03, "drift_of_the_total_energy_%_of_the_kick": 0.8}, {"kick_eV": 7.011, "outcome": "GeCl leaves", "after_fs": 244, "steps_calculated": 74, "highest_rise_of_the_group's_centre_Å": 4.28, "kinetic_energy_along_the_normal_eV": 0.49, "binding_that_remains_eV": 0.22, "spare_eV": 0.23, "gained_by_changes_of_spin_state_eV": 0.04, "drift_of_the_total_energy_%_of_the_kick": 0.8}, {"kick_eV": 7.397, "outcome": "GeCl leaves", "after_fs": 213, "steps_calculated": 67, "highest_rise_of_the_group's_centre_Å": 4.39, "kinetic_energy_along_the_normal_eV": 1.03, "binding_that_remains_eV": 0.25, "spare_eV": 0.74, "gained_by_changes_of_spin_state_eV": 0.02, "drift_of_the_total_energy_%_of_the_kick": 0.6}], "the_slowest_flight_that_left": {"about": "In r²SCAN, after the kick of 7.011 eV. The rise, the kinetic energy and the pull are along the normal, for the centre of mass of the kicked atoms with any ligands that hung on them, less any that have broken away. Their moment is that within the PAW spheres, which hold only part of it.", "columns": ["fs", "rise_Å", "kinetic_energy_eV", "the_cell's_potential_energy_eV", "pull_back_eV_per_Å", "moment_μB"], "rows": [[15.48, 0.54, 6.16, 0.83, 2.91, 0.0], [31.81, 1.04, 4.41, 2.38, 3.81, 0.0], [50.45, 1.51, 2.99, 3.5, 1.97, 0.22], [76.58, 2.06, 2.16, 4.11, 1.02, 0.11], [100.43, 2.5, 1.71, 4.35, 0.99, 0.0], [132.23, 3.01, 1.22, 4.83, 0.93, 0.0], [171.98, 3.54, 0.77, 5.4, 0.74, 0.0], [215.7, 4.01, 0.56, 5.48, 0.35, 0.29]], "hardest_pull_eV_per_Å": 3.81, "at_a_rise_of_Å": 1.12, "as_GeCl_comes_clear": {"angle_from_the_normal_deg": 28, "kinetic_energy_of_its_sideways_motion_eV": 0.13, "kinetic_energy_of_its_rotation_and_vibration_eV": 0.14, "kinetic_energy_of_the_slab_eV": 0.84, "largest_move_of_an_atom_of_the_slab_Å": 1.32}}, "tests_of_the_method": {"The frozen removal energy in r²SCAN on a Γ-centred 3×3 mesh": {"eV": 5.07, "difference_eV": 0.0, "difference_%": 0.0}}, "structure": {"about": "In Å, with atoms counted from 0.", "cell": [[11.067, 0.0, 0.0], [0.0, 11.067, 0.0], [0.0, 0.0, 25.2]], "symbols": ["Si", "Si", "Ge", "Si", "Ge", "Si", "Ge", "Ge", "Ge", "Si", "Ge", "Si", "Si", "Si", "Ge", "Ge", "Si", "Ge", "Ge", "Si", "Ge", "Si", "Si", "Ge", "Si", "Ge", "Si", "Ge", "Si", "Ge", "Ge", "Si", "Ge", "Si", "Si", "Ge", "Si", "Ge", "Ge", "Si", "Ge", "Si", "Si", "Ge", "Ge", "Ge", "Si", "Si", "Si", "Ge", "Si", "Ge", "Si", "Ge", "Si", "Ge", "H", "H", "H", "H", "H", "H", "H", "H", "H", "H", "H", "H", "H", "H", "H", "H", "Cl", "Cl", "Cl", "Cl", "Cl", "Cl", "Cl", "Cl"], "positions": [[8.3, 5.533, 2.954], [0.0, 8.3, 2.954], [8.3, 0.0, 2.954], [0.0, 2.767, 2.954], [2.767, 5.533, 2.954], [5.533, 8.3, 2.954], [2.767, 0.0, 2.954], [5.533, 2.767, 2.954], [9.683, 4.15, 4.337], [1.383, 6.917, 4.337], [9.683, 9.683, 4.337], [1.383, 1.383, 4.337], [4.15, 4.15, 4.337], [6.917, 6.917, 4.337], [4.15, 9.683, 4.337], [6.917, 1.383, 4.337], [0.048, 5.514, 5.697], [2.753, 8.28, 5.735], [0.002, 0.044, 5.757], [2.724, 2.806, 5.667], [5.536, 5.533, 5.717], [8.258, 8.3, 5.681], [5.546, 11.048, 5.709], [8.331, 2.743, 5.78], [1.365, 4.125, 7.12], [4.163, 6.923, 7.209], [1.401, 9.703, 7.06], [4.114, 1.383, 6.987], [6.938, 4.165, 7.062], [9.659, 6.897, 6.987], [6.904, 9.665, 7.156], [9.715, 1.402, 7.216], [2.729, 5.492, 8.589], [5.537, 8.306, 8.631], [2.768, 11.055, 8.376], [5.537, 2.774, 8.367], [8.278, 5.54, 8.375], [11.054, 8.321, 8.365], [8.338, 11.06, 8.613], [0.035, 2.765, 8.564], [4.219, 4.099, 9.932], [6.969, 6.846, 9.847], [4.104, 9.768, 9.846], [6.834, 1.415, 9.926], [9.654, 4.227, 9.862], [1.295, 6.963, 9.918], [9.774, 9.629, 9.896], [1.434, 1.296, 9.824], [6.038, 5.096, 11.123], [8.815, 7.779, 11.086], [5.014, 0.444, 11.127], [7.759, 3.326, 11.128], [10.549, 6.035, 11.148], [2.246, 8.88, 11.09], [0.48, 10.609, 11.078], [3.271, 2.182, 11.109], [7.489, 4.716, 2.039], [9.122, 6.337, 2.039], [0.82, 9.111, 2.042], [10.248, 7.492, 2.04], [7.464, 10.232, 2.009], [9.13, 0.837, 2.006], [10.255, 1.961, 2.027], [0.814, 3.578, 2.035], [3.593, 6.368, 2.0], [1.926, 4.693, 2.019], [6.348, 9.117, 2.04], [4.722, 7.494, 2.027], [1.931, 10.231, 2.012], [3.596, 0.844, 2.008], [6.37, 3.603, 2.013], [4.704, 1.918, 2.013], [5.554, 5.623, 13.038], [8.259, 8.315, 13.113], [5.497, 11.002, 13.046], [8.271, 2.845, 13.179], [11.012, 5.539, 13.074], [2.754, 8.396, 13.142], [11.05, 0.068, 12.993], [2.718, 2.684, 13.144]], "held_atoms": [0, 1, 2, 3, 4, 5, 6, 7, 8, 9, 10, 11, 12, 13, 14, 15, 56, 57, 58, 59, 60, 61, 62, 63, 64, 65, 66, 67, 68, 69, 70, 71], "kicked_atoms": [51, 75], "direction_of_the_kick": [0, 0, 1], "moves_of_over_0.2_Å_by_the_end_of_the_trial_at_7.011_eV": {"Ge 27": [0.11, 0.03, 0.19], "Ge 29": [-0.05, -0.1, 0.17], "Ge 32": [0.06, -0.05, 0.23], "Ge 35": [0.12, 0.11, 0.25], "Si 36": [-0.08, -0.09, 0.17], "Ge 40": [0.15, 0.13, 0.33], "Si 42": [0.09, 0.08, 0.19], "Ge 43": [0.47, 0.28, 0.13], "Ge 44": [-0.25, -0.37, 0.03], "Ge 45": [-0.08, -0.18, 0.19], "Si 48": [-0.17, 0.38, 0.47], "Si 50": [0.3, 0.2, 0.13], "Ge 51": [0.06, -0.3, 4.43], "Si 52": [-0.18, -0.3, 0.08], "Cl 72": [-0.93, 0.9, -0.2], "Cl 73": [0.12, -0.04, 0.18], "Cl 74": [0.05, 0.19, 0.2], "Cl 75": [-1.39, 1.47, 3.97], "Cl 76": [-0.22, -0.04, 0.15], "Cl 77": [-0.51, 0.52, 0.31], "Cl 79": [0.05, -0.1, 0.18]}}, "run_times": ["r²SCAN relaxation in VASP (80 atoms): 343 s on 32 vCPUs (AMD EPYC).", "single point in VASP (r²SCAN), 7 runs (78 to 80 atoms): 155 to 3,953 s each on 32 vCPUs (AMD EPYC, Intel Xeon).", "single points of a free atom or molecule in VASP, in several spin states (r²SCAN), 4 runs (2 atoms): 47 to 102 s each on 16 vCPUs (AMD EPYC, Intel Xeon).", "a leg of a r²SCAN trajectory in VASP, 8 runs (80 atoms): 1,088 to 4,590 s each on 32 vCPUs (AMD EPYC, Intel Xeon).", "single points in VASP (r²SCAN, r²SCAN+rVV10, PBEsol, RPBE), 2 runs (78 to 80 atoms): 172 to 485 s each on 32 vCPUs (AMD EPYC).", "single points of a free atom or molecule in VASP, in several spin states (r²SCAN, r²SCAN+rVV10, PBEsol, RPBE) (2 atoms): 132 s on 16 vCPUs (AMD EPYC).", "r²SCAN single point in VASP, with Bader's charges by critic2 (80 atoms): 169 s on 32 vCPUs (AMD EPYC).", "single points in VASP (r²SCAN, HSE06), 2 runs (78 to 80 atoms): 999 to 1,755 s each on 32 vCPUs (AMD EPYC).", "single points of a free atom or molecule in VASP, in several spin states (r²SCAN, HSE06) (2 atoms): 117 s on 16 vCPUs (AMD EPYC)."]}